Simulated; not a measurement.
{"formula": "Dy3InS6", "space_group": "Pnnm", "property": "band gap under pressure", "method": {"name": "r²SCAN, from cells of slightly less and more volume with the shape and atoms relaxed, at 0 K", "program": "our DFT code", "known_error": "In our tests of r²SCAN on nine mostly stiff crystals without moments, the gap's dE/d ln V was on average 1.0 eV from the measured one and its dE/dP 7 meV per GPa, though a soft crystal's error per GPa can be many times that; none of those tests used our PAW files with 4f in the core."}, "notes": ["With 4f held in the core, the band edges are those of the other electrons, and the real crystal may have a 4f level between them.", "The remaining notes are on the crystal's structure and ground state.", "Dy is calculated as trivalent, with its 4f electrons held in the core, so their moment and levels are left out. Its PAW file is pslibrary's, regenerated with an added f projector that was set by agreement with VASP.", "The gap in r²SCAN is typically 20 to 30% too narrow, by our tests."], "values": {"gap_slope_with_pressure_meV_per_GPa": -29.3, "gap_slope_with_log_volume_eV": 2.56, "least_direct_gap_slope_with_log_volume_eV": 2.56, "hydrostatic_bulk_modulus_GPa": 87.5}, "structure": {"cell": {"a": 13.472, "b": 16.448, "c": 3.837}, "sites": [["Dy", "4g", 0.249, 0.107, 0], ["Dy", "4g", 0.3105, 0.854, 0], ["Dy", "4g", 0.4609, 0.2757, 0], ["In", "2a", 0, 0, 0], ["In", "2c", 0, 0.5, 0], ["S", "4g", 0.1125, 0.2538, 0], ["S", "4g", 0.1117, 0.8823, 0], ["S", "4g", 0.1821, 0.713, 0], ["S", "4g", 0.1922, 0.4794, 0], ["S", "4g", 0.4038, 0.5865, 0], ["S", "4g", 0.48, 0.1049, 0]], "relaxed_in": "r²SCAN", "starting_structure": "a calculated one from the Materials Project"}, "ground_state": {"method": "r²SCAN", "program": "our DFT code", "energy_above_hull_meV_per_atom": 5, "band_gap_eV": 1.33, "magnetic_order_without_4f_moments": "none"}, "notes_on_the_results": {"notes": ["With 2% less and more volume (steps of 0.02 in ln V), and the shape and atoms relaxed, the pressure changes by +1.83 and −1.67 GPa, which is a bulk modulus of 87.5 GPa. Each 1% of volume changes a by 0.39%, b by 0.28% and c by 0.33%.", "The r²SCAN gap changes by −52 meV when squeezed and by +51 meV when stretched, so dE/d ln V is 2.56 eV and dE/dP is −29.3 meV per GPa.", "The gap stays direct, so the least direct gap has nearly the same slope.", "The remaining notes are on the crystal's structure and ground state.", "The crystal's relaxation began in space group P2_12_12 with 40 atoms in the primitive cell, and ended within 0.03 Å of the higher symmetry of space group Pnnm."]}, "run_times": {"this_property": ["Our DFT code, r²SCAN relaxation in a fixed cell, 8 runs (40 atoms, 60 k-points): from 38 s (1 step) to 2.8 min (5 steps) on 16 vCPUs, summing to 12 min.", "Our DFT code, r²SCAN single point with band energies, 3 runs (40 atoms, 12 k-points, bands at 21 k-points): 16 to 21 s each on 16 vCPUs (AMD EPYC), summing to 53 s.", "Together these used 3.3 vCPU-hours."]}}